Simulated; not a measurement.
{"title": "Sn in place of Si, by its depth in Br-covered Si(001)-2×1", "sort": "surface segregation", "process": "epitaxy on Si from the vapour, or its doping, pretreatment or contamination", "equation": "Sn (deep) + Si (shallow) → Sn (shallow) + Si (deep)", "surface": "Br-covered Si(001)-2×1: rows of dimers, eight to a cell. Each dangling bond bears Br.", "series": [{"series": "surface segregation, as the cover changes (dopant: Sn; crystal: Si; face: (001)-2×1)", "what_changes": "the cover", "here": "Br"}, {"series": "surface segregation, as the dopant changes (crystal: Si; face: (001)-2×1; cover: Br)", "what_changes": "the dopant", "here": "Sn"}], "method": {"slab": "The slab has 14 atomic layers, and was built at the bulk's r²SCAN+rVV10 lattice constants. Its lowest two layers are held, as is the underside's ending of H. The top's reconstruction and cover were chosen, and weren't tested against others. The dopant was relaxed from the lattice's sites. No other form, such as an interstitial, was searched for. For this record DFT relaxed all but the 64 held atoms of the slab's 272 (SnSi₂₂₃H₃₂Br₁₆), in a periodic cell of 15.37 by 15.37 Å at 90° (2.36 nm²) that is 32.5 Å high.", "dft": "Plane-wave PAW DFT in our DFT code, with a cutoff of 510 eV (around which the plane waves fade out), the single k-point (0.25, 0.25), Gaussian smearing of 0.02 eV and a dipole correction. Structures were converged on r²SCAN+rVV10's own forces, to 0.03 eV/Å unless a doubt says otherwise, by our optimiser, in which a learned potential only chooses the next point. Each energy is then a single point with a search for lower electronic states, magnetic ones included. The values in HSE06-D3(BJ), rev-vdW-DF2, RPBE and ωB97M-V are such single points on r²SCAN+rVV10's structures, and not those methods' own minima or saddles. RPBE has no dispersion term, so can put a state that dispersion binds, as it does a large adsorbed molecule, far too high.", "search": "Each slab was relaxed by DFT from the built lattice, with no search for rebuilt forms, so a lower form may exist."}, "known_errors": ["This sort of step missed our check against measurements. Against 6 measured segregation enthalpies on Si(001) and Ge(001), r²SCAN+rVV10 was off by 0.29 eV on average (53% of their mean size), and too low in 4. On the same structures the error was 0.30 eV (53%) in HSE06-D3(BJ), 0.26 eV (47%) in rev-vdW-DF2, 0.28 eV (51%) in RPBE. Of 9 differences over 0.3 eV between those cases, r²SCAN+rVV10 had the right sign in 8, and was off by 0.39 eV (72%) on average. The references are all one laboratory's, from growth that may not have reached equilibrium, and no compound was checked.", "On our structures, mostly of non-metals, VASP's single points repeated 133 of r²SCAN+rVV10's barriers to 0.008 eV on average (1% of their mean size), and 159 reaction energies to 0.012 eV (1%). A finer k-mesh moved such values by under 0.01 eV on average (under 1%), and by 0.17 eV at most.", "Segregation energies can depend more on the k-mesh than that average, where the dopant gives a carrier. A dopant can also give its carrier to the surface's own states, and its energy then needn't have levelled off by the deep reference's layer.", "Energies are electronic ones, extrapolated to no smearing, with no zero-point, thermal or entropy terms and no spin–orbit coupling. They hold for this slab and coverage, and the slab's size wasn't varied for this case."], "values": [{"quantity": "segregation energy to the top atomic layer", "definition": "The neutral slab's energy with the Sn atom there, less that with it in the ninth atomic layer, so it's negative where the shallower site is favoured. There is one Sn atom to 236 Å² of the face, so neither state is the dilute bulk's. In a covered site the Sn atom starts bonded to that site's Br.", "eV": {"r²SCAN+rVV10": -0.26, "HSE06-D3(BJ)": -0.21, "rev-vdW-DF2": -0.28, "RPBE": -0.3, "ωB97M-V": -0.17}, "agreement": "The slab's 4 methods with dispersion agree on the sign, and span 0.11 eV, or 42% of r²SCAN+rVV10's value. RPBE, without dispersion, has the same sign as r²SCAN+rVV10."}, {"quantity": "segregation energy to the second atomic layer", "definition": "As for the value before, at this site.", "eV": {"r²SCAN+rVV10": -0.1, "HSE06-D3(BJ)": -0.08, "rev-vdW-DF2": -0.11, "RPBE": -0.09, "ωB97M-V": -0.09}, "agreement": "The slab's 4 methods with dispersion agree on the sign, and span 0.03 eV. RPBE, without dispersion, has the same sign as r²SCAN+rVV10."}, {"quantity": "segregation energy to the third atomic layer (between the dimer rows)", "definition": "As for the value before, at this site.", "eV": {"r²SCAN+rVV10": -0.21, "HSE06-D3(BJ)": -0.22, "rev-vdW-DF2": -0.2, "RPBE": -0.2, "ωB97M-V": -0.22}, "agreement": "The slab's 4 methods with dispersion agree on the sign, and span 0.02 eV, or 10% of r²SCAN+rVV10's value. RPBE, without dispersion, has the same sign as r²SCAN+rVV10."}, {"quantity": "segregation energy to the third atomic layer (under a dimer row)", "definition": "As for the value before, at this site.", "eV": {"r²SCAN+rVV10": 0.06, "HSE06-D3(BJ)": 0.09, "rev-vdW-DF2": 0.04, "RPBE": 0.06, "ωB97M-V": 0.08}, "agreement": "The slab's 4 methods with dispersion agree on the sign, and span 0.05 eV. RPBE, without dispersion, has the same sign as r²SCAN+rVV10."}, {"quantity": "segregation energy to the fourth atomic layer (between the dimer rows)", "definition": "As for the value before, at this site.", "eV": {"r²SCAN+rVV10": -0.19, "HSE06-D3(BJ)": -0.19, "rev-vdW-DF2": -0.18, "RPBE": -0.18, "ωB97M-V": -0.19}, "agreement": "The slab's 4 methods with dispersion agree on the sign, and span 0.01 eV, or 5% of r²SCAN+rVV10's value. RPBE, without dispersion, has the same sign as r²SCAN+rVV10."}, {"quantity": "segregation energy to the fourth atomic layer (under a dimer row)", "definition": "As for the value before, at this site.", "eV": {"r²SCAN+rVV10": 0.14, "HSE06-D3(BJ)": 0.14, "rev-vdW-DF2": 0.13, "RPBE": 0.12, "ωB97M-V": 0.15}, "agreement": "The slab's 4 methods with dispersion agree on the sign, and span 0.02 eV, or 14% of r²SCAN+rVV10's value. RPBE, without dispersion, has the same sign as r²SCAN+rVV10."}, {"quantity": "segregation energy to the sixth atomic layer", "definition": "As for the value before, at this site.", "eV": {"r²SCAN+rVV10": -0.01, "HSE06-D3(BJ)": -0.01, "rev-vdW-DF2": -0.01, "RPBE": -0.01, "ωB97M-V": -0.01}, "agreement": "The slab's 4 methods with dispersion agree on the sign, and span 0.00 eV."}], "states": {"about": "All of these are r²SCAN+rVV10's, unless a key names another method. An atom's number is its place in the cell, and a bonded neighbour is any atom within about 1.3 times the sum of the covalent radii, which at a saddle can be a mere contact. Bader's charges are left out where their basins were doubtful, and on a slab with covalent bonds between like atoms, where their signs can mislead. Löwdin's are on another scale, and are too positive by the electrons that their orbitals miss, as their mean shows. A slab's gap and edges are those of the whole thin slab at its k-points, surface states and underside included, so they aren't the material's own. Those points omit Γ, so they can overstate even the slab's gap, and serve only to compare states. The dipole is the whole cell's, and is positive where its positive end is on top.", "each": [{"state": "Sn in the top atomic layer", "formula": "SnSi₂₂₃H₃₂Br₁₆", "forms_relaxed_by_dft": 1, "bonded_neighbours_Å": {"Sn11": "Br271 2.49, Si27 2.57, Si23 2.57, Si12 2.62"}, "loewdin_charges_e": {"Sn11": 0.44, "mean of all atoms": 0.04}, "gap_eV": {"r²SCAN+rVV10": 1.29, "HSE06-D3(BJ)": 1.72}, "band_edges_from_the_vacuum_eV": {"r²SCAN+rVV10": {"highest_filled": -5.88, "lowest_empty": -4.58}, "HSE06-D3(BJ)": {"highest_filled": -6.17, "lowest_empty": -4.45}}, "dipole_e_Å": -0.95, "positions_Å": "Sn11 8.39 7.69 24.73; Si12 11.01 7.69 24.55; Si23 7.74 5.67 23.28; Si27 7.74 9.71 23.28; Br271 7.80 7.69 27.14"}, {"state": "Sn in the second atomic layer", "formula": "SnSi₂₂₃H₃₂Br₁₆", "forms_relaxed_by_dft": 1, "bonded_neighbours_Å": {"Sn23": "Si38 2.54, Si11 2.55, Si7 2.55, Si39 2.58"}, "loewdin_charges_e": {"Sn23": 0.14, "mean of all atoms": 0.04}, "gap_eV": {"r²SCAN+rVV10": 1.3, "HSE06-D3(BJ)": 1.72}, "band_edges_from_the_vacuum_eV": {"r²SCAN+rVV10": {"highest_filled": -5.82, "lowest_empty": -4.52}, "HSE06-D3(BJ)": {"highest_filled": -6.11, "lowest_empty": -4.39}}, "dipole_e_Å": -0.87, "positions_Å": "Si7 8.48 3.69 24.67; Si11 8.48 7.84 24.67; Sn23 7.69 5.77 23.44; Si38 5.62 5.77 21.95; Si39 9.66 5.77 21.77"}, {"state": "Sn in the third atomic layer (between the dimer rows)", "formula": "SnSi₂₂₃H₃₂Br₁₆", "forms_relaxed_by_dft": 1, "bonded_neighbours_Å": {"Sn38": "Si22 2.53, Si23 2.53, Si58 2.55, Si54 2.55"}, "loewdin_charges_e": {"Sn38": 0.18, "mean of all atoms": 0.04}, "gap_eV": {"r²SCAN+rVV10": 1.3, "HSE06-D3(BJ)": 1.72}, "band_edges_from_the_vacuum_eV": {"r²SCAN+rVV10": {"highest_filled": -5.82, "lowest_empty": -4.52}, "HSE06-D3(BJ)": {"highest_filled": -6.11, "lowest_empty": -4.39}}, "dipole_e_Å": -0.87, "positions_Å": "Si22 3.60 5.77 23.41; Si23 7.93 5.77 23.41; Sn38 5.77 5.77 22.10; Si54 5.77 3.72 20.57; Si58 5.77 7.81 20.57"}, {"state": "Sn in the third atomic layer (under a dimer row)", "formula": "SnSi₂₂₃H₃₂Br₁₆", "forms_relaxed_by_dft": 1, "bonded_neighbours_Å": {"Sn39": "Si55 2.52, Si59 2.52, Si24 2.56, Si23 2.56"}, "loewdin_charges_e": {"Sn39": 0.16, "mean of all atoms": 0.04}, "gap_eV": {"r²SCAN+rVV10": 1.29, "HSE06-D3(BJ)": 1.72}, "band_edges_from_the_vacuum_eV": {"r²SCAN+rVV10": {"highest_filled": -5.84, "lowest_empty": -4.54}, "HSE06-D3(BJ)": {"highest_filled": -6.13, "lowest_empty": -4.42}}, "dipole_e_Å": -0.9, "positions_Å": "Si23 7.65 5.77 23.46; Si24 11.57 5.77 23.46; Sn39 9.61 5.76 21.82; Si55 9.61 3.70 20.38; Si59 9.61 7.83 20.38"}, {"state": "Sn in the fourth atomic layer (between the dimer rows)", "formula": "SnSi₂₂₃H₃₂Br₁₆", "forms_relaxed_by_dft": 1, "bonded_neighbours_Å": {"Sn58": "Si74 2.55, Si75 2.55, Si42 2.55, Si38 2.55"}, "loewdin_charges_e": {"Sn58": 0.18, "mean of all atoms": 0.04}, "gap_eV": {"r²SCAN+rVV10": 1.29, "HSE06-D3(BJ)": 1.72}, "band_edges_from_the_vacuum_eV": {"r²SCAN+rVV10": {"highest_filled": -5.82, "lowest_empty": -4.53}, "HSE06-D3(BJ)": {"highest_filled": -6.12, "lowest_empty": -4.4}}, "dipole_e_Å": -0.87, "positions_Å": "Si38 5.77 5.62 22.18; Si42 5.77 9.75 22.18; Sn58 5.77 7.69 20.68; Si74 3.76 7.69 19.11; Si75 7.77 7.69 19.11"}, {"state": "Sn in the fourth atomic layer (under a dimer row)", "formula": "SnSi₂₂₃H₃₂Br₁₆", "forms_relaxed_by_dft": 1, "bonded_neighbours_Å": {"Sn59": "Si76 2.51, Si75 2.51, Si39 2.52, Si43 2.52"}, "loewdin_charges_e": {"Sn59": 0.17, "mean of all atoms": 0.04}, "gap_eV": {"r²SCAN+rVV10": 1.29, "HSE06-D3(BJ)": 1.71}, "band_edges_from_the_vacuum_eV": {"r²SCAN+rVV10": {"highest_filled": -5.83, "lowest_empty": -4.54}, "HSE06-D3(BJ)": {"highest_filled": -6.12, "lowest_empty": -4.41}}, "dipole_e_Å": -0.89, "positions_Å": "Si39 9.61 5.62 21.91; Si43 9.61 9.75 21.91; Sn59 9.61 7.69 20.48; Si75 7.50 7.69 19.11; Si76 11.72 7.69 19.11"}, {"state": "Sn in the sixth atomic layer", "formula": "SnSi₂₂₃H₃₂Br₁₆", "forms_relaxed_by_dft": 1, "bonded_neighbours_Å": {"Sn87": "Si102 2.52, Si75 2.53, Si71 2.53, Si103 2.54"}, "loewdin_charges_e": {"Sn87": 0.17, "mean of all atoms": 0.04}, "gap_eV": {"r²SCAN+rVV10": 1.29, "HSE06-D3(BJ)": 1.71}, "band_edges_from_the_vacuum_eV": {"r²SCAN+rVV10": {"highest_filled": -5.82, "lowest_empty": -4.53}, "HSE06-D3(BJ)": {"highest_filled": -6.12, "lowest_empty": -4.4}}, "dipole_e_Å": -0.88, "positions_Å": "Si71 7.64 3.70 19.32; Si75 7.64 7.83 19.32; Sn87 7.65 5.77 17.85; Si102 5.63 5.77 16.36; Si103 9.75 5.77 16.42"}, {"state": "Sn in the ninth atomic layer", "formula": "SnSi₂₂₃H₃₂Br₁₆", "forms_relaxed_by_dft": 1, "bonded_neighbours_Å": {"Sn139": "Si122 2.52, Si151 2.53, Si155 2.53, Si123 2.53"}, "loewdin_charges_e": {"Sn139": 0.17, "mean of all atoms": 0.04}, "gap_eV": {"r²SCAN+rVV10": 1.29, "HSE06-D3(BJ)": 1.71}, "band_edges_from_the_vacuum_eV": {"r²SCAN+rVV10": {"highest_filled": -5.82, "lowest_empty": -4.53}, "HSE06-D3(BJ)": {"highest_filled": -6.12, "lowest_empty": -4.4}}, "dipole_e_Å": -0.88, "positions_Å": "Si122 5.62 7.69 15.22; Si123 9.75 7.69 15.27; Sn139 7.70 7.69 13.79; Si151 7.69 5.63 12.32; Si155 7.69 9.74 12.32"}]}, "run_times": ["r²SCAN+rVV10 relaxation in our DFT code, with the learned potential PET-MAD choosing the steps, 8 runs (272 atoms): 116 to 873 s each on 16 vCPUs (AMD EPYC, Intel Xeon).", "r²SCAN+rVV10 single point in our DFT code, with a search for lower electronic states, 8 runs (272 atoms): 267 to 875 s each on 16 vCPUs (AMD EPYC, AMD EPYC 9755, Intel Xeon).", "rev-vdW-DF2 single point in our DFT code, with a search for lower electronic states, 8 runs (272 atoms): 162 to 750 s each on 16 vCPUs (AMD EPYC, Intel Xeon).", "RPBE single point in our DFT code, with a search for lower electronic states, 8 runs (272 atoms): 147 to 268 s each on 16 vCPUs (AMD EPYC, AMD EPYC 9755, Intel Xeon, Intel Xeon 6975P-C).", "a run of our DFT code that needed more memory, 13 runs (272 atoms): 413 to 2,549 s each on 16 vCPUs (AMD EPYC, AMD EPYC 9755, Intel Xeon, Intel Xeon 6975P-C).", "HSE06-D3(BJ) single point in our DFT code, with a search for lower electronic states, 3 runs (272 atoms): 817 to 884 s each on 32 vCPUs (AMD EPYC, Intel Xeon).", "ωB97M-V single point in our DFT code, with a search for lower electronic states, 5 runs (272 atoms): 151 to 169 s each on one H100.", "HSE06-D3(BJ) single point in our DFT code, with a search for lower electronic states, 5 runs (272 atoms): 39 to 42 s each on one H100.", "ωB97M-V single point in our DFT code, with a search for lower electronic states, 3 runs (272 atoms): 3,320 to 6,381 s each on 32 vCPUs (AMD EPYC, Intel Xeon)."]}